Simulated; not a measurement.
{"formula": "La3NbO7", "space_group": "C222_1", "property": "infrared spectrum", "method": {"name": "r²SCAN, from the harmonic vibrations at Γ and the Born charges", "program": "dft", "known_error": "In our tests of r²SCAN on 200 measured infrared and Raman lines of 41 crystals, half of the frequencies were within 1.6% and nine in ten within 7%, soft ones worst, but no intensity was compared with a measurement."}, "notes": ["By symmetry, the optical modes are 14A, seen in Raman spectra alone; and 18B1 + 15B2 + 16B3, seen in both Raman and infrared spectra.", "Only a few kinds of bond are examined in naming a mode's motion, so it may also stretch others.", "The lines are at their harmonic, transverse frequencies, and a negative one is imaginary. Stability away from Γ wasn't calculated. Intensities are areas, averaged over directions and for a mole of the formula as it's written. A relative one has the largest as 100, and is null where symmetry forbids the line. Brackets give the direction of the field that is absorbed. Only the main shares of the kinetic energy are given.", "The remaining notes are on the crystal's structure and ground state.", "In a wide-gap oxide of Ti, V, Nb, Ta, Mo or W, the gap in r²SCAN is typically 0 to 15% below the measured edge of absorption, by our tests."], "caution": "Some of these results are doubtful; see the notes after them.", "structure": {"cell": {"a": 7.774, "b": 11.052, "c": 7.824}, "sites": [["La", "4a", 0.0198, 0, 0], ["La", "8c", 0.2339, 0.2672, 0.7556], ["Nb", "4a", 0.5009, 0, 0], ["O", "4b", 0, 0.1285, 0.25], ["O", "4b", 0, 0.552, 0.25], ["O", "4b", 0, 0.8655, 0.25], ["O", "8c", 0.1779, 0.3772, 0.0333], ["O", "8c", 0.1963, 0.38, 0.478]], "relaxed_in": "r²SCAN", "starting_structure": "a calculated one from the Alexandria database"}, "values": {"infrared_active_lines": 49, "strongest_line_cm-1": null, "as_calculated_for_the_unstable_structure": {"strongest_line_cm-1": 324, "its_intensity_km_per_mol": 2688, "total_intensity_km_per_mol": 14603, "highest_polar_longitudinal_frequency_cm-1": 785, "lines": [{"frequency_cm-1": -64, "symmetry": "B1 (∥ c)", "relative_intensity": 39, "raman_active": true, "kinetic_energy": "Nb 84%"}, {"frequency_cm-1": 55, "symmetry": "A", "relative_intensity": null, "raman_active": true, "kinetic_energy": "La 91%"}, {"frequency_cm-1": 60, "symmetry": "B3 (∥ a)", "relative_intensity": 2, "raman_active": true, "kinetic_energy": "La 91%"}, {"frequency_cm-1": 74, "symmetry": "B1 (∥ c)", "relative_intensity": 0, "raman_active": true, "kinetic_energy": "La 86%"}, {"frequency_cm-1": 85, "symmetry": "A", "relative_intensity": null, "raman_active": true, "kinetic_energy": "La 90%"}, {"frequency_cm-1": 86, "symmetry": "B2 (∥ b)", "relative_intensity": 0, "raman_active": true, "kinetic_energy": "La 71%, Nb 18%"}, {"frequency_cm-1": 94, "symmetry": "B1 (∥ c)", "relative_intensity": 0, "raman_active": true, "kinetic_energy": "La 82%, O 16%"}, {"frequency_cm-1": 100, "symmetry": "B3 (∥ a)", "relative_intensity": 33, "raman_active": true, "kinetic_energy": "La 72%, O 27%"}, {"frequency_cm-1": 116, "symmetry": "B2 (∥ b)", "relative_intensity": 8, "raman_active": true, "kinetic_energy": "O 76%, La 23%"}, {"frequency_cm-1": 120, "symmetry": "A", "relative_intensity": null, "raman_active": true, "kinetic_energy": "La 98%"}, {"frequency_cm-1": 124, "symmetry": "B1 (∥ c)", "relative_intensity": 0, "raman_active": true, "kinetic_energy": "La 78%, O 20%"}, {"frequency_cm-1": 127, "symmetry": "B1 (∥ c)", "relative_intensity": 0, "raman_active": true, "kinetic_energy": "La 87%"}, {"frequency_cm-1": 144, "symmetry": "B1 (∥ c)", "relative_intensity": 0, "raman_active": true, "kinetic_energy": "La 50%, O 48%"}, {"frequency_cm-1": 150, "symmetry": "B3 (∥ a)", "relative_intensity": 10, "raman_active": true, "kinetic_energy": "La 45%, Nb 30%, O 25%"}, {"frequency_cm-1": 153, "symmetry": "A", "relative_intensity": null, "raman_active": true, "kinetic_energy": "O 52%, Nb 38%"}, {"frequency_cm-1": 163, "symmetry": "B2 (∥ b)", "relative_intensity": 24, "raman_active": true, "kinetic_energy": "La 63%, O 29%"}, {"frequency_cm-1": 174, "symmetry": "B2 (∥ b)", "relative_intensity": 7, "raman_active": true, "kinetic_energy": "La 64%, O 32%"}, {"frequency_cm-1": 179, "symmetry": "B1 (∥ c)", "relative_intensity": 12, "raman_active": true, "kinetic_energy": "Nb 52%, O 42%"}, {"frequency_cm-1": 181, "symmetry": "A", "relative_intensity": null, "raman_active": true, "kinetic_energy": "La 85%"}, {"frequency_cm-1": 181, "symmetry": "B3 (∥ a)", "relative_intensity": 0, "raman_active": true, "kinetic_energy": "La 97%"}, {"frequency_cm-1": 188, "symmetry": "B2 (∥ b)", "relative_intensity": 1, "raman_active": true, "kinetic_energy": "La 86%"}, {"frequency_cm-1": 203, "symmetry": "B1 (∥ c)", "relative_intensity": 72, "raman_active": true, "kinetic_energy": "O 81%, La 17%"}, {"frequency_cm-1": 205, "symmetry": "B2 (∥ b)", "relative_intensity": 0, "raman_active": true, "kinetic_energy": "O 56%, La 39%"}, {"frequency_cm-1": 218, "symmetry": "B1 (∥ c)", "relative_intensity": 8, "raman_active": true, "kinetic_energy": "O 97%"}, {"frequency_cm-1": 228, "symmetry": "A", "relative_intensity": null, "raman_active": true, "kinetic_energy": "O 98%"}, {"frequency_cm-1": 243, "symmetry": "B2 (∥ b)", "relative_intensity": 10, "raman_active": true, "kinetic_energy": "O 56%, La 37%"}, {"frequency_cm-1": 244, "symmetry": "B3 (∥ a)", "relative_intensity": 4, "raman_active": true, "kinetic_energy": "O 90%"}, {"frequency_cm-1": 250, "symmetry": "B1 (∥ c)", "relative_intensity": 22, "raman_active": true, "kinetic_energy": "O 89%"}, {"frequency_cm-1": 254, "symmetry": "B1 (∥ c)", "relative_intensity": 7, "raman_active": true, "kinetic_energy": "O 92%"}, {"frequency_cm-1": 258, "symmetry": "B2 (∥ b)", "relative_intensity": 14, "raman_active": true, "kinetic_energy": "Nb 62%, O 21%, La 16%"}, {"frequency_cm-1": 270, "symmetry": "B2 (∥ b)", "relative_intensity": 46, "raman_active": true, "kinetic_energy": "O 75%, La 18%"}, {"frequency_cm-1": 270, "symmetry": "A", "relative_intensity": null, "raman_active": true, "kinetic_energy": "O 84%"}, {"frequency_cm-1": 287, "symmetry": "B3 (∥ a)", "relative_intensity": 1, "raman_active": true, "kinetic_energy": "O 100%"}, {"frequency_cm-1": 295, "symmetry": "A", "relative_intensity": null, "raman_active": true, "kinetic_energy": "O 84%"}, {"frequency_cm-1": 300, "symmetry": "B3 (∥ a)", "relative_intensity": 3, "raman_active": true, "kinetic_energy": "O 95%"}, {"frequency_cm-1": 302, "symmetry": "B1 (∥ c)", "relative_intensity": 5, "raman_active": true, "kinetic_energy": "O 79%, Nb 20%"}, {"frequency_cm-1": 318, "symmetry": "A", "relative_intensity": null, "raman_active": true, "kinetic_energy": "O 56%, Nb 40%"}, {"frequency_cm-1": 324, "symmetry": "B3 (∥ a)", "relative_intensity": 100, "raman_active": true, "kinetic_energy": "O 68%, Nb 24%"}, {"frequency_cm-1": 342, "symmetry": "B3 (∥ a)", "relative_intensity": 0, "raman_active": true, "kinetic_energy": "O 99%"}, {"frequency_cm-1": 344, "symmetry": "B2 (∥ b)", "relative_intensity": 4, "raman_active": true, "kinetic_energy": "O 92%"}, {"frequency_cm-1": 348, "symmetry": "B3 (∥ a)", "relative_intensity": 4, "raman_active": true, "kinetic_energy": "O 99%"}, {"frequency_cm-1": 357, "symmetry": "B1 (∥ c)", "relative_intensity": 0, "raman_active": true, "kinetic_energy": "O 96%"}, {"frequency_cm-1": 358, "symmetry": "B2 (∥ b)", "relative_intensity": 11, "raman_active": true, "kinetic_energy": "O 63%, Nb 31%"}, {"frequency_cm-1": 368, "symmetry": "A", "relative_intensity": null, "raman_active": true, "kinetic_energy": "O 98%"}, {"frequency_cm-1": 369, "symmetry": "B2 (∥ b)", "relative_intensity": 31, "raman_active": true, "kinetic_energy": "O 74%, Nb 22%"}, {"frequency_cm-1": 387, "symmetry": "B1 (∥ c)", "relative_intensity": 5, "raman_active": true, "kinetic_energy": "O 95%", "motion": "stretches Nb–O"}, {"frequency_cm-1": 397, "symmetry": "A", "relative_intensity": null, "raman_active": true, "kinetic_energy": "O 100%"}, {"frequency_cm-1": 402, "symmetry": "B3 (∥ a)", "relative_intensity": 0, "raman_active": true, "kinetic_energy": "O 78%, Nb 17%"}, {"frequency_cm-1": 414, "symmetry": "B2 (∥ b)", "relative_intensity": 4, "raman_active": true, "kinetic_energy": "O 96%"}, {"frequency_cm-1": 424, "symmetry": "B1 (∥ c)", "relative_intensity": 4, "raman_active": true, "kinetic_energy": "O 95%"}, {"frequency_cm-1": 428, "symmetry": "B3 (∥ a)", "relative_intensity": 8, "raman_active": true, "kinetic_energy": "O 100%"}, {"frequency_cm-1": 441, "symmetry": "B1 (∥ c)", "relative_intensity": 0, "raman_active": true, "kinetic_energy": "O 98%"}, {"frequency_cm-1": 461, "symmetry": "A", "relative_intensity": null, "raman_active": true, "kinetic_energy": "O 96%", "motion": "stretches Nb–O"}, {"frequency_cm-1": 462, "symmetry": "B3 (∥ a)", "relative_intensity": 0, "raman_active": true, "kinetic_energy": "O 97%"}, {"frequency_cm-1": 504, "symmetry": "A", "relative_intensity": null, "raman_active": true, "kinetic_energy": "O 100%"}, {"frequency_cm-1": 512, "symmetry": "B2 (∥ b)", "relative_intensity": 0, "raman_active": true, "kinetic_energy": "O 93%"}, {"frequency_cm-1": 531, "symmetry": "B3 (∥ a)", "relative_intensity": 6, "raman_active": true, "kinetic_energy": "O 100%"}, {"frequency_cm-1": 536, "symmetry": "B1 (∥ c)", "relative_intensity": 8, "raman_active": true, "kinetic_energy": "O 100%", "motion": "stretches Nb–O"}, {"frequency_cm-1": 549, "symmetry": "B2 (∥ b)", "relative_intensity": 18, "raman_active": true, "kinetic_energy": "O 93%", "motion": "stretches Nb–O"}, {"frequency_cm-1": 555, "symmetry": "B3 (∥ a)", "relative_intensity": 8, "raman_active": true, "kinetic_energy": "O 98%", "motion": "stretches Nb–O"}, {"frequency_cm-1": 621, "symmetry": "B1 (∥ c)", "relative_intensity": 0, "raman_active": true, "kinetic_energy": "O 99%", "motion": "stretches Nb–O"}, {"frequency_cm-1": 710, "symmetry": "A", "relative_intensity": null, "raman_active": true, "kinetic_energy": "O 100%", "motion": "stretches Nb–O"}, {"frequency_cm-1": 784, "symmetry": "B3 (∥ a)", "relative_intensity": 0, "raman_active": true, "kinetic_energy": "O 100%", "motion": "stretches Nb–O"}]}}, "ground_state": {"method": "r²SCAN", "program": "dft", "energy_above_hull_meV_per_atom": 8, "magnetic_order": "none"}, "notes_on_the_results": {"notes": ["No line or strength counts as a value, since the structure is unstable.", "The Born charges, as means over directions and each element's atoms, are 4.22 for La, 7.22 for Nb and −2.84 for O. A line's dipole needn't follow from the mean Born charges, since their principal values run from −5.35 to −1.55 for O.", "An imaginary frequency means that in r²SCAN the crystal would distort along that vibration. Moving the atoms along the vibration at 64i cm⁻¹ would lower the space group to P2_1.", "The remaining notes are on the crystal's structure and ground state.", "The crystal lies 8 meV per atom above another structure of this formula, a measured one (COD 1001651) in space group Pnma."]}, "run_times": {"this_property": ["r²SCAN DFPT Γ-point phonons, permittivity and Born charges with their ground state (22 atoms, 36 k-points, further k-points of its own for the field's response): 70 s on 16 vCPUs (AMD EPYC)."]}}